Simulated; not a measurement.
{"title": "Diffusion of Sb through ZrC, by Zr vacancies", "series": ["Guests in ZrC, on the Zr site", "Sb in conducting carbides, on a metal's site"], "method": "Plane-wave PAW DFT in our DFT code, in a neutral periodic cell of the ideal crystal, of fixed size, at 0 K, with no zero-point energy or spin–orbit coupling. The learned potentials PET-MAD-S 1.6 and PET-OMat-S 1.0 proposed starting structures, and give none of the values. r²SCAN relaxed them with quicker settings: a 2×2×2 k-mesh, a smearing of 0.2 eV, coarser grids, larger cores for a host's late metals, and plane waves that fade out around 390 eV. r²SCAN's energies are single points at those structures, on a 5×5×5 mesh (interpolated from a coarser one) with that cutoff at 390 eV and a search for lower electronic and magnetic states, and are extrapolated from a smearing of 0.1 eV to none. PBEsol, RPBE and optB86b-vdW gave single points on the coarse mesh, with spin only where r²SCAN has moments and with those structures stretched to each one's own lattice, and take r²SCAN's correction for the mesh.", "search": "As the barrier was high, each potential led a search of its own. In the one that is kept, the potential found 144 forms and tried 410 paths between them. Over both, r²SCAN made 118 relaxations, screened the saddles that could matter by single points, and made 86 climbing-image elastic bands, from bent starts. No saddle's vibrations were calculated. The search allows one vacancy, within 6.0 Å of the guest, and at most one host atom on a wrong site, so it leaves out clusters of vacancies. This is diffusion through the perfect lattice, while in a real film grain boundaries are often much faster.", "definitions": "The migration barrier is the highest saddle of the lowest path found on which the guest can travel without end, over the defect's lowest form. The pair has to travel as a whole, so the vacancy must also get round the guest, or leave it and come back. A binding energy is positive where the two attract. The activation energies are the highest saddle over the lone guest on its site, with and without the cost of making the vacancy, and hold at low temperature while few guests are paired. But where a vacancy costs less than the binding energy, most guests on these sites are paired in equilibrium, so the one with equilibrium vacancies counts from the pair, and equals the migration barrier. Clusters aren't allowed for. A guest that prefers another sort of site has to pay that difference too. A removed host atom goes to a reservoir at either of two limits. Each is where the host meets that pure element (hexagonal close-packed Zr; diamond) or, if that comes first, where the other element's vacancies cost nothing. Each method has its own limits, which are named as in r²SCAN. These are outer bounds, which ignore antisites, the host's other compounds and any that the guest would form. A relaxation volume is by how much the defect would swell a free crystal, and directions are on the conventional cell's three axes.", "known_errors": "Against measurements, the main method's activation energies with equilibrium vacancies, taken at a pure element's chemical potential or midway between the two and not at these records' narrower limits, were 51% off on average (2.25 eV, and at worst 101% too high, for Mo in MoSi₂) for 10 cases in TiC, ZrC, NbC, NiAl, MoSi₂, TiSi₂, CoSi₂ and TiN, and 9 were too high. That misses our mark for the values. The other functionals erred alike. The cell's size and the search's limits explain a part. The rest, which wasn't tested, is probably that real samples are off stoichiometry, and diffuse by clusters of defects or along boundaries. So diffusion in a real film may be many decades faster. The barrier wasn't checked apart from the other terms. In tests, a final mesh 1.6 times as dense moved 9 barriers by 0.01 eV on average (0.4% of their size, and 0.03 eV at most), and 21 vacancies' formation energies by 0.03 eV on average (1.4% of their size, and 0.13 eV at most). Cells of twice the size moved 14 barriers by 0.09 eV on average (3.0% of their size, and 0.39 eV at most), and 12 vacancies' formation energies by 0.07 eV on average (2.3% of their size, and 0.29 eV at most). VASP in our DFT code's place moved 7 barriers by 0.01 eV on average (0.3% of their size, and 0.02 eV at most), and 4 vacancies' formation energies by 0.01 eV on average (0.3% of their size, and 0.02 eV at most). The search can miss a lower path or form. Of 53 routes that a test searched again, twice as hard and with other potentials, 4 ended with a saddle or a resting form over 0.1 eV lower, and 2 with one that much higher, by up to 23% of the barrier. Binding energies are less sure in proportion. The denser mesh moved 7 of them by 0.03 eV on average (9% of their size, and 0.06 eV at most), and the larger cells moved 10 by 0.04 eV (10%, and 0.14 eV at most).", "doubts": ["Some of these results are doubtful; see the notes after them."], "host": {"name": "ZrC", "structure": "rock salt", "space_group": "Fm-3m (225)", "r²SCAN lattice constants, Å": [4.712, 4.712, 4.712], "r²SCAN bulk modulus, GPa": 230, "supercell": "128 sites, at least 13.33 Å from their images", "formation energy, eV per atom": {"r²SCAN": -1.06, "RPBE": -0.92, "optB86b-vdW": -0.99}, "r²SCAN mean Bader charges, e": {"Zr": 2.0, "C": -2.0}, "r²SCAN chemical potentials, in eV from the pure elements'": {"Zr-rich (where C vacancies cost nothing)": {"Zr": -0.98, "C": -1.14}, "C-rich": {"Zr": -2.13, "C": 0.0}}}, "values": {"migration barrier, eV": {"r²SCAN": 5.14, "RPBE": 4.93, "optB86b-vdW": 5.07}, "vacancy's formation energy, eV": {"against pure Zr": {"r²SCAN": 8.07, "RPBE": 7.06, "optB86b-vdW": 8.17}, "Zr-rich (where C vacancies cost nothing)": {"r²SCAN": 7.08, "RPBE": 6.09, "optB86b-vdW": 7.38}, "C-rich": {"r²SCAN": 5.94, "RPBE": 5.21, "optB86b-vdW": 6.19}}, "activation energy with equilibrium vacancies, eV": {"Zr-rich (where C vacancies cost nothing)": {"r²SCAN": 9.97, "RPBE": 8.76, "optB86b-vdW": 9.9}, "C-rich": {"r²SCAN": 8.83, "RPBE": 7.88, "optB86b-vdW": 8.71}}, "the lone vacancy": "It rebuilds itself, which gains 1.78 eV in r²SCAN with the quicker settings. Empty or shared sites: Zr, C, C. An atom of C lies off the sites, 1.35 Å from an atom of C. An atom of C lies off the sites, 1.35 Å from an atom of C.", "binding energy of the lowest pair, eV": {"r²SCAN": 2.25, "RPBE": 2.26}, "the path's highest hop that moves the guest": {"in which": "an atom of C moves 1.27 Å and the guest moves 1.01 Å", "its top over the lowest pair, eV": {"r²SCAN": 3.43, "RPBE": 3.45, "optB86b-vdW": 3.35}}, "directions": "That barrier is for travel in all three dimensions."}, "rates": {"about": "Each is log₁₀ of a rate in s⁻¹, as ν exp(−E/kT) with that functional's energy. ν is 2.5 THz, the frequency in a sine-shaped well of the limiting hop's r²SCAN height, length and mass. That leaves out the entropy and the number of equivalent hops, which can add two or more decades, and an error of 0.1 eV is 0.75 decades at 400 °C.", "one pair's passages over the highest saddle": {"100 °C": {"r²SCAN": -57.1, "RPBE": -54.2, "optB86b-vdW": -56.0}, "400 °C": {"r²SCAN": -26.1, "RPBE": -24.5, "optB86b-vdW": -25.5}, "800 °C": {"r²SCAN": -11.8, "RPBE": -10.7, "optB86b-vdW": -11.4}}}, "the lowest form, in r²SCAN": {"form": "The guest is on a site of Zr, 0.06 Å from its centre. Empty or shared sites: C (2.4 Å from the guest), C (2.4 Å from the guest), Zr (3.4 Å from the guest). An atom of C (4.1 Å from the guest) lies off the sites, 1.46 Å from an atom of C. An atom of C (4.1 Å from the guest) lies off the sites, 1.46 Å from an atom of C.", "guest's nearest atoms' distances, Å": {"C": [2.3, 2.3, 2.42, 2.42]}, "guest's Bader charge, e": 0.72, "guest's Bader volume, Å³": 22.9, "guest's moment, μB": 0.0, "relaxation volume, Å³": -2.0, "atoms around the guest (x y z from it, Å)": "C 0.00 -2.30 -0.05; C 0.00 0.05 2.30; C 2.42 0.05 -0.04; C -2.42 0.04 -0.05; Zr 0.00 -2.30 2.30; Zr 2.38 0.04 2.32; Zr -2.38 -2.32 -0.04; Zr 2.39 -2.32 -0.04; Zr -2.39 0.04 2.32; Zr 0.00 2.38 2.42; Zr 0.00 -2.42 -2.38; Zr 2.43 0.04 -2.37; Zr -2.43 2.37 -0.04; Zr 2.45 2.39 -0.02; Zr -2.45 0.02 -2.39"}, "the highest saddle, in r²SCAN": {"on a hop in which": "an atom of Zr moves 3.45 Å", "guest's nearest atoms' distances, Å": {"C": [2.3, 2.35, 2.38, 2.42]}, "guest's Bader charge, e": 1.04, "guest's Bader volume, Å³": 19.0, "guest's moment, μB": 0.0, "relaxation volume, Å³": 2.9}, "path": {"about": "Energies here are r²SCAN's with the quicker settings, over form A, which is the lowest with the final ones. These hops can be repeated without end, and each round advances the guest by 2.36 Å along [0 1 0] on average.", "forms": {"A": {"energy, eV": 0.0, "form": "The guest is on a site of Zr, 0.06 Å from its centre. Empty or shared sites: C (2.4 Å from the guest), C (2.4 Å from the guest), Zr (3.4 Å from the guest). An atom of C (4.1 Å from the guest) lies off the sites, 1.46 Å from an atom of C. An atom of C (4.1 Å from the guest) lies off the sites, 1.46 Å from an atom of C."}, "B": {"energy, eV": 0.22, "form": "The guest is on a site of Zr, 0.06 Å from its centre. Empty or shared sites: C (2.4 Å from the guest), C (2.4 Å from the guest), Zr (3.4 Å from the guest). An atom of C (4.1 Å from the guest) lies off the sites, 1.35 Å from an atom of C. An atom of C (4.1 Å from the guest) lies off the sites, 1.35 Å from an atom of C."}, "C": {"energy, eV": 0.78, "form": "The guest is on a site of Zr, 0.11 Å from its centre. Empty or shared sites: C (2.4 Å from the guest), Zr (3.4 Å from the guest), C (5.4 Å from the guest). An atom of C (3.2 Å from the guest) lies off the sites, 1.48 Å from an atom of C. An atom of C (3.9 Å from the guest) lies off the sites, 1.51 Å from an atom of C."}, "D": {"energy, eV": 0.78, "form": "The guest is on a site of Zr, 0.18 Å from its centre. Empty or shared sites: C (2.4 Å from the guest), Zr (3.5 Å from the guest). An atom of C (3.1 Å from the guest) lies off the sites, 1.34 Å from an atom of C."}, "E": {"energy, eV": 1.23, "form": "The guest is on a site of Zr, 0.07 Å from its centre. Empty or shared sites: C (2.3 Å from the guest), Zr (3.3 Å from the guest). An atom of C (3.5 Å from the guest) lies off the sites, 1.5 Å from an atom of C."}, "F": {"energy, eV": 3.93, "form": "The guest is on a site of Zr, 0.13 Å from its centre. Empty or shared sites: C (2.3 Å from the guest), Zr (3.2 Å from the guest), C (5.2 Å from the guest). An atom of C (4.1 Å from the guest) lies off the sites, 1.34 Å from an atom of C. An atom of C (5.9 Å from the guest) lies off the sites, 1.54 Å from an atom of C."}, "G": {"energy, eV": 3.7, "form": "The guest is on a site of Zr, 0.16 Å from its centre. Empty or shared sites: C (2.4 Å from the guest), Zr (4.8 Å from the guest), C (5.4 Å from the guest). An atom of C (4.8 Å from the guest) lies off the sites, 1.55 Å from an atom of C. An atom of C (5.7 Å from the guest) lies off the sites, 1.34 Å from an atom of C."}, "H": {"energy, eV": 1.27, "form": "The guest is on a site of Zr, 0.06 Å from its centre. Empty or shared sites: C (2.3 Å from the guest), Zr (4.7 Å from the guest). An atom of C (5.6 Å from the guest) lies off the sites, 1.34 Å from an atom of C."}, "I": {"energy, eV": 1.21, "form": "The guest is on a site of Zr, 0.14 Å from its centre. Empty or shared sites: C (2.4 Å from the guest), Zr (3.2 Å from the guest). An atom of C (4.0 Å from the guest) lies off the sites, 1.34 Å from an atom of C."}, "J": {"energy, eV": 1.12, "form": "The guest is on a site of Zr, 0.17 Å from its centre. Empty or shared sites: C (2.3 Å from the guest), Zr (3.2 Å from the guest). An atom of C (4.4 Å from the guest) lies off the sites, 1.34 Å from an atom of C."}, "K": {"energy, eV": 2.2, "form": "The guest lies off the sites, 1.07 Å from the nearest. Empty or shared sites: Zr (1.1 Å from the guest), C (1.6 Å from the guest), Zr (2.3 Å from the guest). An atom of C (2.2 Å from the guest) lies off the sites, 1.46 Å from an atom of C."}, "L": {"energy, eV": 2.76, "form": "The guest lies off the sites, 1.16 Å from the nearest. Empty or shared sites: Zr (1.2 Å from the guest), C (1.6 Å from the guest), Zr (2.2 Å from the guest). An atom of C (2.1 Å from the guest) lies off the sites, 1.44 Å from an atom of C."}, "M": {"energy, eV": 2.67, "form": "The guest lies off the sites, 0.77 Å from the nearest. Empty or shared sites: Zr (0.8 Å from the guest), C (1.7 Å from the guest), Zr (3.1 Å from the guest). An atom of C (2.1 Å from the guest) lies off the sites, 1.44 Å from an atom of C."}, "N": {"energy, eV": 3.09, "form": "The guest lies off the sites, 0.77 Å from the nearest. Empty or shared sites: Zr (0.8 Å from the guest), C (1.7 Å from the guest), Zr (3.2 Å from the guest). An atom of C (2.0 Å from the guest) lies off the sites, 1.27 Å from an atom of C."}, "O": {"energy, eV": 0.86, "form": "The guest is on a site of Zr, 0.18 Å from its centre. Empty or shared sites: C (2.3 Å from the guest), Zr (3.4 Å from the guest). An atom of C (3.7 Å from the guest) lies off the sites, 1.33 Å from an atom of C."}}, "hops": [{"from": "A", "to": "B", "in which": "an atom of C moves 0.4 Å and an atom of C moves 0.4 Å", "top, eV": 0.31}, {"from": "B", "to": "C", "in which": "an atom of C moves 2.73 Å", "top, eV": 1.32}, {"from": "C", "to": "D", "in which": "an atom of C moves 2.57 Å", "top, eV": 2.56}, {"from": "D", "to": "E", "in which": "an atom of C moves 0.66 Å and an atom of C moves 0.59 Å", "top, eV": 1.37}, {"from": "E", "to": "F", "in which": "an atom of C moves 2.03 Å", "top, eV": 4.75}, {"from": "F", "to": "G", "in which": "an atom of Zr moves 3.45 Å", "top, eV": 5.1}, {"from": "G", "to": "H", "in which": "an atom of C moves 2.0 Å", "top, eV": 4.55}, {"from": "H", "to": "G", "in which": "an atom of C moves 2.0 Å", "top, eV": 4.55}, {"from": "G", "to": "F", "in which": "an atom of Zr moves 3.45 Å", "top, eV": 5.1}, {"from": "F", "to": "E", "in which": "an atom of C moves 2.03 Å", "top, eV": 4.75}, {"from": "E", "to": "I", "in which": "an atom of C moves 0.77 Å", "top, eV": 1.6}, {"from": "I", "to": "J", "in which": "an atom of C moves 1.23 Å", "top, eV": 1.75}, {"from": "J", "to": "K", "in which": "the guest moves 2.15 Å", "top, eV": 2.29}, {"from": "K", "to": "L", "in which": "an atom of C moves 1.04 Å", "top, eV": 2.9}, {"from": "L", "to": "M", "in which": "an atom of C moves 1.27 Å and the guest moves 1.01 Å", "top, eV": 3.48}, {"from": "M", "to": "N", "in which": "an atom of C moves 0.82 Å", "top, eV": 3.21}, {"from": "N", "to": "O", "in which": "an atom of C moves 1.62 Å and an atom of C moves 1.34 Å", "top, eV": 3.62}, {"from": "O", "to": "D", "in which": "an atom of C moves 1.23 Å", "top, eV": 1.47}, {"from": "D", "to": "C", "in which": "an atom of C moves 2.57 Å", "top, eV": 2.56}, {"from": "C", "to": "B", "in which": "an atom of C moves 2.73 Å", "top, eV": 1.32}, {"from": "B", "to": "A", "in which": "an atom of C moves 0.4 Å and an atom of C moves 0.4 Å", "top, eV": 0.31}]}, "notes_on_the_results": {"doubts": ["A host atom's hop limits the path, and atoms can take wrong sites well under its top. Cycles with two host atoms on wrong sites weren't tried, so the barrier is an upper bound."]}, "run_times": ["r²SCAN relaxation of the perfect supercell, in our DFT code (128 atoms): 56 s on 16 vCPUs (AMD EPYC).", "r²SCAN single points at the full cutoff, on the fine mesh with a search for lower electronic states, and on the coarse mesh, in our DFT code (128 atoms): 667 s on 16 vCPUs (AMD EPYC).", "single points in PBEsol, RPBE, optB86b-vdW, in our DFT code (128 atoms): 83 s on 8 vCPUs (AMD EPYC).", "relaxations of a reference crystal or molecule in each functional, in our DFT code, 8 runs (2 to 8 atoms): 4 to 56 s each on 8 vCPUs (AMD EPYC).", "a search for forms and paths with the learned potential PET-OMat-S 1.0, which only proposes structures (127 atoms): 3,366 s on 8 vCPUs (Intel Xeon).", "a stretch of the search for the lowest path, which is many r²SCAN relaxations and elastic bands, in our DFT code, 2 runs (127 atoms): 1,004 to 1,642 s each on one H100.", "a search for forms and paths with the learned potential PET-MAD-S 1.6, which only proposes structures (127 atoms): 14,372 s on 8 vCPUs (AMD EPYC 9755).", "r²SCAN single points at the full cutoff, on the fine mesh with a search for lower electronic states, and on the coarse mesh, in our DFT code, 5 runs (127 to 128 atoms): 27 to 39 s each on one H100.", "single points in PBEsol, RPBE, optB86b-vdW, in our DFT code, 3 runs (127 to 128 atoms): 12 to 29 s each on one H100.", "a search for single sites' forms with the learned potential PET-OMat-S 1.0, which only proposes structures, 2 runs (127 to 128 atoms): 56 to 346 s each on 4 vCPUs (AMD EPYC).", "r²SCAN relaxations of one site, in our DFT code, 2 runs (127 to 128 atoms): 87 to 669 s each on 8 vCPUs (AMD EPYC, AMD EPYC 9755)."]}